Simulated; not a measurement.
{"formula": "Ni2TaAl", "space_group": "Fm-3m", "property": "relaxed structure and ground state", "method": {"name": "PBEsol", "program": "VASP 6.6.1", "in_general": "The crystal is relaxed with density functional theory in VASP, a plane-wave PAW code, using PBEsol, a GGA functional, with spin. DFT starts from a learned potential's guess (PET-MAD or PET-OMat) where that lies near the starting structure, and from the starting structure too where the guess goes far. A few collinear magnetic orders are tried wherever a moment survives, and the relaxation keeps the starting symmetry unless such an order lowers it. All this is at 0 K, for perfectly ordered crystals, without zero-point energy, spin–orbit coupling, a Hubbard U or long-range dispersion forces. VASP gives the energies, forces and stresses, and our own optimiser moves the atoms and the cell, with the stress corrected for the finite cutoff."}, "values": {"volume_Å3_per_atom": 12.96, "density_g_per_cm3": 10.42, "formation_energy_eV_per_atom": -0.475, "band_gap_eV": 0.0, "magnetic_order": "none"}, "structure": {"cell": {"a": 5.919}, "sites": [["Ni", "8c", 0.25, 0.25, 0.25], ["Ta", "4a", 0, 0, 0], ["Al", "4b", 0.5, 0.5, 0.5]], "relaxed_in": "PBEsol", "starting_structure": "a calculated one from the Materials Project", "before_relaxation": {"space_group": "Fm-3m", "cell": {"a": 5.935}, "sites": [["Ni", "8c", 0.25, 0.25, 0.25], ["Ta", "4a", 0, 0, 0], ["Al", "4b", 0.5, 0.5, 0.5]]}}, "notes_on_the_results": {"notes": ["Relaxed Ni₂TaAl: space group Fm-3m, 4 atoms in the primitive cell, 12.96 Å³ per atom, 10.42 g/cm³", "Neighbours: Ni has 4 Al at 2.56 Å, 4 Ta at 2.56 Å and 6 Ni at 2.96 Å. Ta has 8 Ni at 2.56 Å and 6 Al at 2.96 Å. Al has 8 Ni at 2.56 Å and 6 Ta at 2.96 Å.", "Formation energy: −0.475 eV per atom, from ferromagnetic fcc Ni (space group Fm-3m), bcc Ta (space group Im-3m) and fcc Al (space group Fm-3m).", "Magnetism: no moments. No lower state came from starting with parallel spins.", "Band gap (PBEsol): none, so it is a metal. The density of states at the Fermi level, averaged over about 0.1 eV, is 0.54 per eV per atom."]}, "run_times": {"this_calculation": ["VASP, PBEsol single point, 3 runs (4 atoms, light settings): from 14 s (432 k-points) to 27 s (432 k-points, spin-polarised) on 16 vCPUs, summing to 65 s.", "The learned potential PET-OMat, finite-difference Hessian to precondition DFT's relaxation, 2 runs (4 atoms): 9 to 10 s each on 4 vCPUs (Intel Xeon).", "VASP, PBEsol relaxation, 2 runs (4 atoms): 34 s (7×7×7 k-mesh, 3 steps) and 87 s (13×13×13 k-mesh, 5 steps) on 16 vCPUs (Intel Xeon).", "VASP, PBEsol single point with band energies (4 atoms, 1,024 k-points, bands at 83 k-points): 25 s on 16 vCPUs (Intel Xeon).", "Together these used 58 vCPU-minutes."]}}